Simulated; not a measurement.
{"formula": "P2TeS6", "space_group": "R3", "property": "self-trapping of a carrier as a small polaron", "of": {"carrier": "hole"}, "method": {"name": "r²SCAN+rVV10 supercell at one k-point, searched from several distortions in PBEsol, with the carrier's self-interaction avoided by taking its energy from an orbital of the distorted, neutral cell and its forces from a run with a twentieth of it, and corrected for the cell's size", "program": "VASP 6.6.1, with our DFT code for the permittivities, and pydefect 0.10.1 for the correction", "known_error": "In 34 cases in oxides and halides, of which only three were free holes, it agreed with measurement on whether a carrier traps itself."}, "notes": ["A starting distortion around a single atom was calculated for S and Te, and for no other element.", "Only a few of the crystal's bonds and sites were distorted, so a trap elsewhere isn't ruled out.", "The values leave out spin–orbit coupling.", "The remaining notes are on the crystal's structure and ground state.", "The gap in r²SCAN+rVV10 is typically 20 to 30% too narrow, by our tests.", "With spin–orbit coupling a gap in r²SCAN+rVV10 is usually too narrow, so it needn't be nearer the real one than the gap without."], "caution": "Some of these results are doubtful; see the notes after them.", "structure": {"cell": {"a": 6.141, "c": 19.541}, "sites": [["P", "3a", 0, 0, 0], ["P", "3a", 0, 0, 0.1136], ["Te", "3a", 0, 0, 0.3896], ["S", "9b", 0, 0.6828, 0.1427], ["S", "9b", -0.0084, 0.3126, 0.9712]], "relaxed_in": "r²SCAN+rVV10", "starting_structure": "a guess, made by putting other elements into another crystal's structure, and relaxing or resizing it with learned potentials"}, "values": {"trapping_energy_eV": 0.0}, "ground_state": {"method": "r²SCAN+rVV10", "program": "our DFT code", "energy_above_hull_meV_per_atom": 0, "magnetic_order": "none"}, "notes_on_the_results": {"notes": ["The supercell has 54 atoms, and its images lie 11.4 Å apart. In that cell, at one mean-value k-point, away from Γ, VASP relaxed six starting distortions with PBEsol, in which none bound the hole, and then the likeliest of them with r²SCAN+rVV10. In r²SCAN+rVV10, at that k-point, the undistorted cell's highest filled orbital is 84% on S and 14% on Te, counting only what lies within spheres about the atoms.", "No self-trapped hole was found. Held on and around one Te (one with 6 S neighbours), it costs 0.09 eV more than a free hole at the valence-band top, and is on the verge of spreading out. So the trapping energy is given as 0, though that cost is within this method's error. A large polaron, wider than the cell, isn't ruled out."]}, "run_times": {"this_property": ["Our DFT code, r²SCAN single point, 2 runs (9 atoms): 8 s (4×4×4 k-mesh) and 14 s (200 k-points) on 4 vCPUs (AMD EPYC).", "Our DFT code, r²SCAN single point with band energies, 3 runs (9 atoms, 4×4×4 k-mesh): from 30 s (bands at 30 k-points) to 37 s (bands at 49 k-points) on 4 vCPUs (Intel Xeon), summing to 1.7 min.", "Our DFT code, r²SCAN DFPT Γ-point phonons, permittivity and Born charges with their ground state (9 atoms, 81 k-points, further k-points of its own for the field's response): 22 s on 16 vCPUs (AMD EPYC).", "pydefect, finite-size charge corrections: 3 s on 4 vCPUs (AMD EPYC)."]}}